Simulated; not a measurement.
{"formula": "Th3N4", "space_group": "R-3m", "property": "relaxed structure and ground state", "method": {"name": "LDA", "program": "dft", "in_general": "The crystal is relaxed with density functional theory in a plane-wave PAW code, using LDA, the local density approximation, with spin. DFT starts from a learned potential's guess (PET-MAD or PET-OMat) where that lies near the starting structure, and from the starting structure too where the guess goes far. A few collinear magnetic orders are tried wherever a moment survives, and the relaxation keeps the starting symmetry unless such an order lowers it. All this is at 0 K, for perfectly ordered crystals, without zero-point energy, spin–orbit coupling, a Hubbard U or long-range dispersion forces.", "caveats": ["Its PAW files were made for PBE, and in tests two programs' LDA formation energies typically differed by 0.01 eV per atom, and by 0.02 in oxides."]}, "notes": ["Thorium has no stable isotope, so this crystal is radioactive."], "structure": {"cell": {"a": 3.838, "c": 26.653}, "sites": [["Th", "3a", 0, 0, 0], ["Th", "6c", 0, 0, 0.2225], ["N", "6c", 0, 0, 0.1323], ["N", "6c", 0, 0, 0.377]], "relaxed_in": "LDA", "starting_structure": "a measured one from the Crystallography Open Database", "before_relaxation": {"space_group": "R-3m", "cell": {"a": 3.875, "c": 27.39}, "sites": [["Th", "3a", 0, 0, 0], ["Th", "6c", 0, 0, 0.2221], ["N", "6c", 0, 0, 0.132], ["N", "6c", 0, 0, 0.3766]]}}, "values": {"volume_Å3_per_atom": 16.19, "density_g_per_cm3": 11.02, "formation_energy_eV_per_atom": -1.871, "band_gap_eV": 1.28, "least_direct_gap_eV": 1.76, "magnetic_order": "none"}, "measured": ["Measured at an unlisted temperature: a = 3.875 Å and c = 27.390 Å (Bowman and Arnold, Acta Crystallographica B 27, 243, 1971; COD 2107066). The relaxed volume is 4.5% smaller. In the measured cell, the relaxed fractional coordinates put every atom within 0.02 Å of its measured place."], "notes_on_the_results": {"notes": ["Relaxed Th₃N₄: space group R-3m, 7 atoms in the primitive cell, 16.19 Å³ per atom, 11.02 g/cm³", "Neighbours: Th1 has 6 N at 2.50 Å and 12 Th (6 at 3.69 and 6 at 3.84 Å) [ThN₆ octahedron, angles 80 to 100°]. Th2 has 7 N (3 at 2.29, 1 at 2.40 and 3 at 2.85 Å) and 12 Th (3 at 3.69, 3 at 3.71 and 6 at 3.84 Å). N1 has 4 Th (3 at 2.29 and 1 at 2.40 Å). N2 has 6 Th (3 at 2.50 and 3 at 2.85 Å).", "Formation energy: −1.871 eV per atom, from fcc Th (space group Fm-3m) and N₂ molecules.", "Magnetism: no moments survive from a start with parallel spins.", "Band gap (LDA): 1.28 eV, indirect, from a point near k = (0.32, 0.34, 1) to the zone-boundary point k = (0, 0.5, 1). The least direct gap is 1.76 eV, at a point near k = (0.29, 0.35, 1). Here k is in the reciprocal axes of the conventional cell."]}, "run_times": {"this_calculation": ["LDA single point, 2 runs (7 atoms): 4 s (100 k-points, spin-polarised) and 7 s (432 k-points) on 4 vCPUs (AMD EPYC).", "LDA relaxation (7 atoms, 100 k-points, 7 steps): 5 s on 4 vCPUs (AMD EPYC).", "LDA single point with band energies, 2 runs (7 atoms, 100 k-points): 4 s (bands at 30 k-points) and 10 s (bands at 81 k-points) on 4 vCPUs (AMD EPYC).", "Together these used 2.0 vCPU-minutes."]}}